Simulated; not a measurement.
{"formula": "Gd7Pd3", "space_group": "P6_3mc", "property": "plasma frequency and Fermi velocity", "method": {"name": "r²SCAN", "program": "The DFT code and BoltzTraP2 26.3.1", "known_error": "In our tests on 28 metals, its plasma frequencies missed the measured ones by 13% in the median and were mostly too high, most of all in the magnets Fe and FeSn, at 1.7 and 2.6 times the measured."}, "notes": ["BoltzTraP2 interpolated the bands from 555 irreducible k-points. The sums over the Fermi surface are at 300 K, without spin–orbit coupling. The plasma frequency is Drude's, unscreened. All electrons are taken to have one mean free path λ, which isn't calculated. Correlations that make electrons heavier are left out.", "These are the figures of the magnetic order that is given, and can change much with that order.", "The remaining notes are on the crystal's structure and ground state.", "r²SCAN can choose the wrong magnetic order in a metal."], "structure": {"cell": {"a": 10.028, "c": 6.357}, "sites": [["Gd", "2b", "1/3", "2/3", 0], ["Gd", "6c", 0.1283, 0.8717, 0.1899], ["Gd", "6c", 0.4602, 0.5398, 0.5024], ["Pd", "6c", 0.1885, 0.8115, 0.7605]], "relaxed_in": "r²SCAN", "starting_structure": "a measured one from the Crystallography Open Database"}, "values": {"plasma_frequency_eV": 1.47, "rms_fermi_velocity_1e5_m_per_s": 2.0, "resistivity_times_mean_free_path_1e-16_ohm_m2": 51.4, "lowest_plasma_frequency_eV": 1.29, "highest_plasma_frequency_eV": 1.76, "resistivity_times_mean_free_path_along_best_axis_1e-16_ohm_m2": 35.1, "resistivity_times_mean_free_path_along_worst_axis_1e-16_ohm_m2": 67.0, "spin_polarisation_of_current_percent": -31}, "ground_state": {"method": "r²SCAN", "program": "dft", "energy_above_hull_meV_per_atom": 0, "magnetic_order": "ferromagnetic"}, "notes_on_the_results": {"notes": ["The plasma frequency is 1.29 eV in the ab plane and 1.76 along c, with a root mean square of 1.47.", "The resistivity times λ is 67.0 × 10⁻¹⁶ Ω m² in the ab plane and 35.1 along c, with a harmonic mean of 51.4.", "The mean plasma frequency is 0.86 eV for the majority spin and 1.19 eV for the minority spin, which add in squares. In these sums the two spins have 0.33 and 0.23 states per eV and atom, with root-mean-square velocities of 1.53 and 2.54 × 10⁵ m/s. With one relaxation time, the current's spin polarisation is 31%, in favour of the minority spin."]}, "run_times": {"this_property": ["r²SCAN single point with band energies, 22 runs (20 atoms, 288 k-points, spin-polarised): from 2.1 min (bands at 48 k-points) to 5.6 min (bands at 104 k-points) on 16 vCPUs (AMD EPYC), summing to 93 min.", "BoltzTraP2, band interpolation and Boltzmann transport, 5 runs (20 atoms, 23 bands): from 4 s (25 irreducible k-points) to 9 s (555 irreducible k-points) on 4 vCPUs (AMD EPYC), summing to 27 s.", "Together these used 25 vCPU-hours."]}}